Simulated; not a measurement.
{"formula": "CuCoMnSe3", "space_group": "P2_1/m", "property": "electric field gradients and quadrupole couplings", "method": {"name": "r²SCAN+rVV10", "program": "dft", "known_error": "In our tests on 74 crystals, none a known magnet or with a U, 83 quadrupole couplings lay typically 10% from the measured ones, but small ones can be far off, and in four salts with nearly degenerate d orbitals Fe's Mössbauer splittings were mostly 1.6 to 3 times too large."}, "notes": ["The gradients are for atoms at rest. Vzz is the tensor's principal value of largest size. A coupling is the size of eQVzz/h, for the isotope's tabulated quadrupole moment Q (Stone, IAEA, INDC(NDS)-0833, 2021). A site's number counts its element's sites in the structure's order.", "The gradients are those of the magnetic state, whose order, uneven filling of the orbitals or slight distortion can give a site a gradient or an asymmetry that the structure's symmetry forbids. Where it makes a site's atoms differ, the largest is given. An NQR line leaves out the hyperfine field of that order, which would split it.", "The remaining notes are on the crystal's structure and ground state.", "Without a U, r²SCAN+rVV10 can turn an insulating sulfide or selenide with moments into a metal, as r²SCAN did GaV₄S₈ in our tests, though most such metals had no gap in HSE06 either.", "r²SCAN+rVV10 can give a metal moments that are too large, or that the real one lacks, and can choose the wrong order."], "caution": "Some of these results are doubtful; see the notes after them.", "values": {"sites": {"Cu": {"Vzz_1e21_V_per_m2": 1.54, "asymmetry": 0.88, "Vzz_axis": "at 49° to its shortest bond (to Se)", "isotope": "63Cu", "quadrupole_coupling_size_MHz": 8.2, "highest_NQR_line_MHz": 4.6}, "Co": {"Vzz_1e21_V_per_m2": 5.09, "asymmetry": 0.33, "isotope": "59Co", "quadrupole_coupling_size_MHz": 51.6, "highest_NQR_line_MHz": 10.9}, "Mn": {"Vzz_1e21_V_per_m2": -2.06, "asymmetry": 0.8, "isotope": "55Mn", "quadrupole_coupling_size_MHz": 16.4, "highest_NQR_line_MHz": 4.49}, "Se1": {"Vzz_1e21_V_per_m2": 10.9, "asymmetry": 0.32}, "Se2": {"Vzz_1e21_V_per_m2": -6.19, "asymmetry": 0.39}, "Se3": {"Vzz_1e21_V_per_m2": -6.19, "asymmetry": 0.09}}}, "structure": {"cell": {"a": 6.942, "b": 3.623, "c": 9.7, "beta": 101.91}, "sites": [["Cu", "2e", 0.088, 0.25, 0.0831], ["Co", "2e", 0.5476, 0.25, 0.4233], ["Mn", "2e", 0.7351, 0.25, 0.705], ["Se", "2e", 0.0801, 0.25, 0.8298], ["Se", "2e", 0.2274, 0.25, 0.4942], ["Se", "2e", 0.4421, 0.25, 0.1809]], "relaxed_in": "r²SCAN+rVV10", "starting_structure": "a calculated one from the Open Quantum Materials Database"}, "ground_state": {"method": "r²SCAN+rVV10", "program": "dft", "energy_above_hull_meV_per_atom": 133, "magnetic_order": "ferrimagnetic", "kind_of_order_is_decided_in_this_method": false}, "notes_on_the_results": {"notes": ["By Löwdin's projections, Cu's d orbitals hold 9.70 electrons, and dxy + dx²−y² − (dxz + dyz)/2 − dz² is +0.05, with z along the axis of Vzz. These counts move charge from anions to cations, so they compare only between sites with like neighbours, and to about 0.03 electron. A positive imbalance makes Vzz more positive, but uneven p orbitals, which aren't counted, often outweigh it.", "At Co, Mn, Se1, Se2 and Se3, a coarser mesh of k-points may change the gradient by up to a quarter, or by 0.04 × 10²¹ V/m² where it is small.", "Where the asymmetry is near 1, Vzz's sign and axis say little.", "The remaining notes are on the crystal's structure and ground state.", "The magnetic order is undecided, since the lowest states are too close to rank with confidence."]}, "run_times": {"this_property": ["r²SCAN+rVV10 single point with electric field gradients, 2 runs (12 atoms, spin-polarised): 1.8 min (378 k-points) and 2.7 min (770 k-points) on 16 vCPUs (AMD EPYC).", "r²SCAN+rVV10 single point (12 atoms, 400 k-points, spin-polarised): 2.5 min on 16 vCPUs (AMD EPYC).", "Together these used 1.9 vCPU-hours."]}}